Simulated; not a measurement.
{"formula": "CsRbRe2O8", "space_group": "R-3m", "property": "Bader charges", "method": {"name": "r²SCAN, with Bader's analysis of the density", "program": "our DFT code", "known_error": "In our tests on over 100 crystals, our DFT code's and VASP's mean charges of an element differed by 0.01 e in the median, and by about 0.3 e at most, in perchlorates, where our DFT code's match a calculation with all the electrons."}, "notes": ["A Bader charge is not an oxidation state: in a salt it's usually smaller, and in an alloy it also counts how the atoms share the space.", "Our own script averages the atoms' charges, and gives any maximum of the density on a bond between two like atoms of a non-metal or metalloid to those atoms.", "The values leave out spin–orbit coupling.", "The remaining notes are on the crystal's structure and ground state.", "The gap in r²SCAN is typically 20 to 30% too narrow, by our tests."], "structure": {"cell": {"a": 6.234, "c": 21.592}, "sites": [["Cs", "3a", 0, 0, 0], ["Rb", "3b", 0, 0, 0.5], ["Re", "6c", 0, 0, 0.2351], ["O", "6c", 0, 0, 0.1547], ["O", "18h", 0.1508, 0.8492, 0.2619]], "relaxed_in": "r²SCAN", "starting_structure": "a calculated one from the Alexandria database"}, "values": {"mean_charges_e": {"Cs": 0.94, "Rb": 0.91, "Re": 2.89, "O": -0.95}, "mean_basin_volumes_Å3": {"Cs": 37.3, "Rb": 25.0, "Re": 12.1, "O": 19.4}}, "ground_state": {"method": "r²SCAN", "program": "our DFT code", "energy_above_hull_meV_per_atom": 26, "magnetic_order": "none"}, "notes_on_the_results": {"notes": ["The remaining notes are on the crystal's structure and ground state.", "The crystal's relaxation began in space group C2/m with 12 atoms in the primitive cell, and ended within 0.03 Å of the higher symmetry of space group R-3m."]}, "run_times": {"this_property": ["Our DFT code, r²SCAN single point with Bader charges (12 atoms, 180 k-points): 29 s on 4 vCPUs (Intel Xeon)."]}}